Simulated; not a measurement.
{"formula": "KZn2AsH2", "space_group": "P2_1/m", "property": "band gap", "method": {"name": "HSE06, without phonons or spin–orbit coupling, but for the values that name the coupling", "program": "dft", "known_error": "In our tests on 150 semiconductors to which it gave 1 to 4 eV, HSE06 missed the measured gap by 0.3 eV on average, and was up to about 1 eV too narrow in ionic ones."}, "notes": ["HSE06's band edges were sought on its k-mesh, at points where the ground state's bands lie at or near their edges, and where its own levels pointed to a narrower gap. So a place that symmetry doesn't fix is usually taken from those bands, and is only rough.", "Coordinates of k are in the reciprocal axes of the conventional cell."], "structure": {"cell": {"a": 7.266, "b": 4.996, "c": 7.35, "beta": 117.89}, "sites": [["K", "2e", 0.1872, 0.25, 0.2965], ["Zn", "4f", 0.3494, 0.5002, 0.8023], ["As", "2e", 0.6891, 0.25, 0.9196], ["H", "2e", 0.1638, 0.25, 0.6801], ["H", "2e", 0.6796, 0.25, 0.3763]], "relaxed_in": "r²SCAN", "starting_structure": "a calculated one from the Alexandria database"}, "values": {"band_gap_eV": 2.72, "gap_type": "indirect", "valence_top_at": "Γ", "conduction_bottom_at": "near k = (0.5, 0.24, −0.5)", "least_direct_gap_eV": 2.89, "least_direct_gap_at": "near k = (0.49, 0.2, −0.5)", "band_gap_with_spin_orbit_eV": 2.71}, "ground_state": {"method": "r²SCAN", "program": "dft", "energy_above_hull_meV_per_atom": 43, "band_gap_eV": 2.12, "magnetic_order": "none"}, "notes_on_the_results": {"notes": ["The gap with spin–orbit coupling is HSE06's, less the 0.01 eV that the coupling takes from the gap in r²SCAN on this structure."]}, "run_times": {"this_property": ["HSE06 single point with band energies (12 atoms, 48 k-points, bands at 8 k-points): 37 s on 16 vCPUs (Intel Xeon).", "r²SCAN+SOC single point with band energies (12 atoms, 48 k-points, with a search for the band edges over many further k-points): 5 s on 16 vCPUs (AMD EPYC).", "Together these used 11 vCPU-minutes.", "Of these, the runs added for a study of the band edges with spin–orbit coupling (methods run: r²SCAN+SOC) used 80 vCPU-seconds.", "A calculation may also rest on runs that weren't added for it."]}}